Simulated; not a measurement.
{"formula": "AcCoIrO6", "space_group": "P312", "property": "refractive index and optical absorption", "method": {"name": "r²SCAN+U by independent particles, moved to HSE06's gap, without excitons, local fields, phonons or spin–orbit coupling", "program": "dft", "known_error": "In our test on pyrite, in which so large a shift was set by d levels, this method put the edge of absorption over 1 eV too high."}, "notes": ["Spin–orbit coupling, which is left out, may change the gap and this spectrum.", "The onsets share the error of HSE06's gap. In our one test on a magnet of a 4d or 5d metal HSE06's gap was about 2 eV wider than the measured one, and in 44 magnetic insulators of 3d metals it missed by 0.7 eV on average.", "The remaining notes are on the crystal's structure and ground state.", "The magnetic orders were compared without spin–orbit coupling, which is strong on Ir, and can change which is lowest.", "r²SCAN+U can choose the wrong magnetic order, or give one to a crystal that really has none."], "caution": "Some of these results are doubtful; see the notes after them.", "values": {"refractive_index_at_long_wavelengths": 2.58, "electronic_permittivity": 6.64, "refractive_index_at_589_nm": 3.38, "refractive_index_at_589_nm_by_polarisation": {"across c": 3.25, "along c": 3.62}, "birefringence_at_long_wavelengths": 0.069, "birefringence_at_589_nm": 0.372, "abbe_number": null, "onset_of_direct_absorption_at_1_per_μm_eV": 1.89, "onset_above_band_gap_eV": 0.3, "onset_of_direct_absorption_at_10_per_μm_eV": 2.21, "direct_absorption_at_589_nm_per_μm": 0.78, "efficiency_of_an_ideal_solar_cell_0.5_μm_thick_by_direct_absorption_percent": 18.3}, "structure": {"cell": {"a": 5.078, "c": 5.385}, "sites": [["Co", "1a", 0, 0, 0], ["Ac", "1d", "1/3", "2/3", 0.5], ["Ir", "1e", "2/3", "1/3", 0], ["O", "6l", 0.3295, 0.0401, 0.8027]], "relaxed_in": "r²SCAN+U (U = 2.3 eV on Co)", "starting_structure": "a calculated one from the Alexandria database"}, "ground_state": {"method": "r²SCAN+U", "program": "dft", "energy_above_hull_meV_per_atom": 1, "magnetic_order": "antiferromagnetic"}, "notes_on_the_results": {"notes": ["The shift to HSE06's gap, of 1.10 eV, is probably set by d or f levels. It would then be false for the other transitions, and this spectrum far from the real one.", "Every transition is moved up by 1.10 eV, which makes the least direct gap 1.89 eV, as in HSE06. The band gap in HSE06 is 1.59 eV, and without phonons nothing is absorbed between the two.", "The transition across r²SCAN+U's least direct gap is forbidden or nearly so: its Kane energy 2|p|²/m is under 0.01 eV. No transition at that point up to 3.0 eV higher has a mean Kane energy of 1 eV.", "Up to 9 eV, the mean ε₂, smoothed by 0.1 eV, has peaks of 8.5 at 2.4 eV, 4.4 at 4.1 eV, 4.4 at 6.0 eV and 7.7 at 7.7 eV.", "Light of 589 nm lies above the direct gap, so the index there is the real part of a complex one, which we haven't tested and which can change fast with the wavelength. The mean index doesn't rise from 656 nm to 486, where it is 3.29 and 3.01, so it has no Abbe number.", "Sunlight (AM1.5G) offers 25.7 mA/cm² above the band gap of 1.59 eV, of which a film 500 nm thick on a mirror, with no reflection at its front, absorbs 15.5 by direct transitions. With only the radiative loss of a perfect absorber with that gap, a film's efficiency would be 18.3%. That is as uncertain as the absorption near the edge.", "The shift exceeds the gap that it corrects, so the strength of the absorption near the edge is uncertain. Where that absorption is strong, the index is uncertain too, even at long wavelengths. In a magnet one shift for all transitions is crude, and those within an ion's own shell, which colour many such crystals, are missing. If p, d or f levels of Ir form a band edge, spin–orbit coupling mixes them, which can brighten a weak or forbidden transition, though not one that parity forbids.", "HSE06 can hold up moments and open a false gap in a compound of a 4d or 5d metal that is really a metal, as many ruthenates and molybdates are.", "If this gap lies between the filled and the empty d levels of Co, HSE06 may overstate it, since in pyrite it sets such levels over 1 eV farther apart than GW does (Zhang and Jiang, 2021, Front. Chem. 9, 747972). The onsets would then be too high, and the index too low.", "The remaining notes are on the crystal's structure and ground state.", "The crystal has moments on Ir, which has no U, and in our tests on such compounds the gap in r²SCAN+U was typically a third of HSE06's."]}, "run_times": {"this_property": ["HSE06 single point with band energies (18 atoms, 32 k-points, bands at 3 k-points, spin-polarised): 97 s on 32 vCPUs (Intel Xeon).", "r²SCAN+U single point with independent-particle optics, 2 runs (18 atoms, 256 k-points, spin-polarised): 49 s (1 k-point for the optics, 68 empty bands) and 21 min (97 empty bands, k·p interpolation between the k-points) on 16 vCPUs (Intel Xeon).", "Together these used 6.7 vCPU-hours."]}}